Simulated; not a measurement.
{"step": "SiHI2* → SiI2* + H*", "face": "tetragonal MoSi₂(110)", "about": "Part of a network of reactions for the thermal atomic layer deposition of MoSi2 on itself. The slab was cut from the crystal at rev-vdW-DF2's lattice (a = 3.215, c = 7.867 Å), and is 6.8 Å thick, with its lowest 50% of atoms held and Mo and Si outermost. In rev-vdW-DF2 its surface energy is 8% above that of the lowest face that was tried, (112), at chemical potentials midway between those of the film's equilibria with its two neighbouring solids. In rev-vdW-DF2's tests of this slab with Cl, CO and an adatom, a finer k-mesh than the energies' moved an energy of adsorption by up to 0.005 eV (0.2%), a wider cell (where the site was the same) by 0.007 eV (0.3%), and more held layers by 0.04 eV (2.1%), where the percentages are of those energies' mean size. The film is taken to be this form of the crystal, though it may grow in another, or be amorphous.", "method": "Plane-wave PAW DFT in our DFT code. rev-vdW-DF2 made the structures and vibrations, from starts that learned potentials proposed, and r²SCAN+rVV10, optB88-vdW and RPBE are single points on those structures. optB88-vdW is close kin to rev-vdW-DF2, so their agreement shows little, and RPBE has no dispersion, so it binds large fragments too weakly. A star marks what is adsorbed. Each fragment is alone in its cell on a clean face, where a film that grows is crowded and rough. Energies are electronic, with no zero-point energy unless they say so. The slab is Mo28Si56, with its lowest 42 atoms held, in a cell of 1.25 nm² by 22.5 Å, with a dipole correction. Its k-mesh is 2×2 shifted for structures and 3×3 for energies, which are extrapolated from a Gaussian smearing of 0.2 eV. Each energy had a search for lower electronic states. rev-vdW-DF2's also tested for a magnet, and the other methods have spin only where it found one. Wavenumbers are with the slab held still, so by the reduced mass the stretch of a bond to one of its atoms is too low, by up to about half where that atom is much the lighter. Reactants and products are each at their lowest found, and apart, from runs that aren't among those timed here. Atoms count as bonded within 1.22 times the sum of their covalent radii plus 0.1 Å, and hollows of different stacking aren't told apart.", "search": "The learned potential PET-MAD began 18 scans and 40 guesses with the bonds half made, and refined the lowest, which it also tried at 24 other places. Another learned potential climbed from 32 copies of the lowest tops. DFT tried 2 of the lowest paths, and a lower one may exist. Moves between sites and conformers are taken to be faster than the step. One calculator jumped between all these structures, which is the likely cause of any warning on its trajectory's energy.", "known_errors": ["Against 15 barriers of small molecules on Ru, Rh, Ir and NiAl, derived from measurements (three are those of functionals that match molecular beams, one of them RPBE), the mean absolute error was 0.41 eV (46% of the mean size) in rev-vdW-DF2, 0.50 (55%) in r²SCAN+rVV10, 0.35 (39%) in optB88-vdW and 0.16 (18%) in RPBE. On average rev-vdW-DF2 put the 7 from the gas 0.56 eV (77%) too low, the 5 splittings on the surface 0.29 eV (31%) too low and the 3 recombinations 0.28 eV (22%) too high. In rev-vdW-DF2, 29 differences between them of over 0.2 eV (0.87 on average) were 58% off, and 86% had the right sign. So rev-vdW-DF2 missed our pass mark (0.2 eV and 25%, with differences under 50% off and 85% right in sign). RPBE met it. Trends between faces are barely tested. No measured case had a halogen, a precursor or a large ligand, or was on Mo or a silicide.", "A random 162 steps were searched again on PET-MAD alone, about three times as hard and from another seed. In rev-vdW-DF2 its top was over 0.1 eV lower (about 14% of a typical barrier) in 24, and that much higher in 11. Only 10 of the lower ones were converged saddles that lead to the products, and those were at most 0.5 eV lower.", "As a test of the program alone, VASP made r²SCAN+rVV10 single points on the same structures for 1099 steps of smaller fragments without spin. Its barriers differed from our DFT code's by a mean 0.004 eV (0.6% of their mean size), and by at most 0.03."], "outcome": "The top is a saddle that was converged on DFT's forces, with a negative curvature along its mode. DFT relaxations from its two sides gave the structures before and after it. Those could stop at 0.05 eV/Å, so either may be a shelf and no true minimum.", "top_above_the_reactants_eV": {"rev-vdW-DF2": 0.86, "r²SCAN+rVV10": 0.91, "optB88-vdW": 0.92, "RPBE": 0.84, "range": "0.08 eV, 9% of their mean size (0.06 eV without RPBE)"}, "reaction_energy_eV": {"rev-vdW-DF2": 0.24, "r²SCAN+rVV10": 0.37, "optB88-vdW": 0.26, "RPBE": 0.33, "range": "0.13 eV, 43% of their mean size (0.13 eV without RPBE)", "signs": "agree"}, "rates": {"about": "By transition-state theory, at kT/h over the highest in free energy of the top and the two sides, with no tunnelling, diffusion or count of equivalent paths. Where two fragments meet, a constant is per site, and is to be multiplied by both coverages. The adsorbate's atoms vibrate harmonically on a rigid slab, with imaginary modes and those under 50 cm⁻¹ raised to that, which understates the entropy of what is loosely bound.", "°C": [200, 300, 400], "forward": {"rev-vdW-DF2_zero_point_change_to_the_top_eV": -0.07, "rev-vdW-DF2_prefactor_over_the_top_at_300_°C_per_s": "1.4e+13", "log10_rate_constant_per_s": {"rev-vdW-DF2": [4.7, 6.2, 7.3], "r²SCAN+rVV10": [4.3, 5.9, 7.0], "optB88-vdW": [4.1, 5.7, 6.9], "RPBE": [4.9, 6.4, 7.4], "range": [0.8, 0.7, 0.5], "range_without_RPBE": [0.6, 0.5, 0.4]}}, "backward": {"rev-vdW-DF2_zero_point_change_to_the_top_eV": -0.01, "rev-vdW-DF2_prefactor_over_the_top_at_300_°C_per_s": "3.7e+12", "log10_rate_constant_per_s": {"rev-vdW-DF2": [6.1, 7.2, 8.0], "r²SCAN+rVV10": [7.0, 8.0, 8.6], "optB88-vdW": [5.7, 6.9, 7.7], "RPBE": [7.3, 8.2, 8.8], "range": [1.6, 1.3, 1.1], "range_without_RPBE": [1.3, 1.1, 0.9]}}}, "in_rev-vdW-DF2": {"apart": {"SiHI2*": "I to 1 Mo (×2); Si to 1 Mo and 1 Si", "H*": "H to 1 Mo", "SiI2*": "I to 1 Mo (×2); Si to 1 Mo and 1 Si"}, "along_the_path": {"before": {"eV_against_the_top_on_the_structures_mesh": -0.34, "parting_Si2–H3_Å": 1.55, "bonded": "I to 1 Mo (×2); Si to 2 Si"}, "top": {"eV_against_the_top_on_the_structures_mesh": 0.0, "parting_Si2–H3_Å": 2.07, "bonded": "I to 1 Mo (×2); Si to 2 Mo and 2 Si; H to 1 Si"}, "after": {"eV_against_the_top_on_the_structures_mesh": -0.67, "parting_Si2–H3_Å": 3.8, "bonded": "I to 1 Mo (×2); Si to 2 Mo and 2 Si; H to 1 Mo"}}, "at_the_top": {"bonds_to_the_slab_Å": {"I1–Mo(s)": [2.84], "Si2–Si(s)": [2.39, 2.4], "Si2–Mo(s)": [3.13, 3.13], "H3–Si(s)": [1.68], "I4–Mo(s)": [2.84]}, "own_bonds_Å": {"I1–Si2": 2.84, "Si2–I4": 2.84}, "bader_charge_e": -0.81, "bader_charges_e": {"I1": -0.36, "Si2": 0.35, "H3": -0.44, "I4": -0.36}, "work_function_eV": {"clean": 4.45, "with_it": 4.83}, "d_band_centre_of_the_bonded_atoms_when_clean_eV": -0.11, "largest_move_of_a_slab_atom_Å": 0.14, "wavenumbers_cm-1": "858i 25 28 46 56 100 109 167 207 256 744 1281", "structure_Å": "I1 0.00 0.00 2.74; Si2 -0.33 -2.74 2.05; H3 -2.32 -2.35 1.63; I4 -1.05 -5.39 2.74; Mo(s) 0.10 -0.47 -0.06; Si(s) 1.03 -2.99 0.09; Si(s) -1.67 -2.47 0.09; Mo(s) -0.77 -5.00 -0.06"}}, "run_times": ["a search for a fragment's poses with the learned potential PET-MAD (88 atoms): 461 s on 16 vCPUs (AMD EPYC).", "a search for a step's saddles with the learned potential PET-MAD (88 atoms): 1,646 s on 16 vCPUs (AMD EPYC).", "rev-vdW-DF2 search for a saddle and its ends in our DFT code, with the learned potential PET-MAD choosing the steps (88 atoms): 1,139 s on 16 vCPUs (Intel Xeon).", "rev-vdW-DF2 relaxation of a slab in our DFT code (84 atoms): 23 s on 16 vCPUs (AMD EPYC).", "rev-vdW-DF2 single point on a slab in our DFT code, with a search for lower electronic states, 3 runs (84 to 88 atoms): 35 to 796 s each on 16 vCPUs (AMD EPYC, Intel Xeon).", "r²SCAN+rVV10 single point on a slab in our DFT code, with a search for lower electronic states, 2 runs (84 to 88 atoms): 184 to 251 s each on 16 vCPUs (Intel Xeon).", "optB88-vdW single point on a slab in our DFT code, with a search for lower electronic states, 2 runs (84 to 88 atoms): 38 to 63 s each on 16 vCPUs (AMD EPYC, Intel Xeon).", "RPBE single point on a slab in our DFT code, with a search for lower electronic states, 2 runs (84 to 88 atoms): 39 to 101 s each on 16 vCPUs (AMD EPYC, Intel Xeon).", "searches for saddles and their ends with a learned potential, and not DFT (88 atoms): 22 s on one shared H100.", "rev-vdW-DF2 force constants of an adsorbate by finite differences in our DFT code (88 atoms): 447 s on 16 vCPUs (AMD EPYC)."]}